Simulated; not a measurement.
{"series": "Si (in place of Mo) paired with another guest in Mo", "what_changes": "the other guest", "about": "These values are gathered from the members' own records, and the series may have further members that aren't given here. A pair of members is compared in the methods that have both. The methods disagree on it if two put it in opposite orders, each by more than any stated margin, and it's otherwise too close to tell if one is within that margin. Signs are counted likewise. A percentage is null where the mean size is within the margin. Agreement between methods doesn't show that they're right.", "quantities": [{"quantity": "the greatest binding energy among the forms calculated, positive where the two attract, in eV", "methods_and_checks": ["Plane-wave PAW DFT in VASP 6.6.1, at 0 K and with no zero-point energy, in one periodic supercell of the ideal crystal. The learned potential PET-MAD proposed starts, and r²SCAN relaxed them. PBEsol and RPBE are single points on those structures, scaled to each one's own volume, and might themselves prefer others. All three share r²SCAN's corrections for a denser k-mesh and for elastic images. Against five measured pairs of substitutional metals in Cu and Ag, r²SCAN's mean error is 0.03 eV (29%), and it missed our mark on their differences, so close members may be out of order. It binds six measured pairs with interstitial guests in Nb and Ta 8 to 80% too weakly, which met our mark for two interstitials, and missed it for an interstitial with a substitutional guest. Compounds haven't been checked. In three tests in Al and Cu, a larger cell moved r²SCAN's values by 0.001 to 0.08 eV (2 to 60%)."], "members": [{"member": "C (between the sites)", "note": "r²SCAN's are 1.82 Å apart. Its own record lists doubts.", "r²SCAN": 0.668, "PBEsol": 0.638, "RPBE": 0.575}, {"member": "Cl (in place of Mo)", "note": "r²SCAN's are 3.15 Å apart. Its own record lists doubts.", "r²SCAN": 0.052, "PBEsol": 0.046, "RPBE": 0.038}, {"member": "F (off-centre in a vacancy of Mo)", "note": "r²SCAN's are 2.65 Å apart. Its own record lists doubts.", "r²SCAN": 0.322, "PBEsol": 0.328, "RPBE": 0.31}, {"member": "H (between the sites)", "note": "r²SCAN's are 2.89 Å apart.", "r²SCAN": 0.04, "PBEsol": 0.043, "RPBE": 0.039}, {"member": "N (between the sites)", "note": "r²SCAN's are 1.76 Å apart. Its own record lists doubts.", "r²SCAN": 0.71, "PBEsol": 0.653, "RPBE": 0.603}, {"member": "O (between the sites)", "note": "r²SCAN's are 1.73 Å apart. Its own record lists doubts.", "r²SCAN": 0.871, "PBEsol": 0.822, "RPBE": 0.791}], "agreement": {"margin": 0.02, "all methods": {"on_each_member's_sign": {"agree": 6, "disagree": 0}, "on_each_pair's_order": {"agree": 13, "disagree": 0, "too_close_to_tell": 2}}, "PBEsol against r²SCAN": {"on_each_member's_sign": {"agree": 6, "disagree": 0}, "on_each_pair's_order": {"agree": 13, "disagree": 0, "too_close_to_tell": 2}, "mean_difference": -0.0222, "mean_absolute_difference_as_percent_of_the_mean_size": 5.7, "mean_absolute_difference_in_changes_between_members_as_percent_of_their_mean_size": 7.6}, "RPBE against r²SCAN": {"on_each_member's_sign": {"agree": 6, "disagree": 0}, "on_each_pair's_order": {"agree": 14, "disagree": 0, "too_close_to_tell": 1}, "mean_difference": -0.0512, "mean_absolute_difference_as_percent_of_the_mean_size": 11.5, "mean_absolute_difference_in_changes_between_members_as_percent_of_their_mean_size": 13.0}}}, {"quantity": "the binding energy of the closest form calculated (r²SCAN's lowest of any within 0.15 Å of the least distance), positive where the two attract, in eV", "methods_and_checks": ["Plane-wave PAW DFT in VASP 6.6.1, at 0 K and with no zero-point energy, in one periodic supercell of the ideal crystal. The learned potential PET-MAD proposed starts, and r²SCAN relaxed them. PBEsol and RPBE are single points on those structures, scaled to each one's own volume, and might themselves prefer others. All three share r²SCAN's corrections for a denser k-mesh and for elastic images. Against five measured pairs of substitutional metals in Cu and Ag, r²SCAN's mean error is 0.03 eV (29%), and it missed our mark on their differences, so close members may be out of order. It binds six measured pairs with interstitial guests in Nb and Ta 8 to 80% too weakly, which met our mark for two interstitials, and missed it for an interstitial with a substitutional guest. Compounds haven't been checked. In three tests in Al and Cu, a larger cell moved r²SCAN's values by 0.001 to 0.08 eV (2 to 60%)."], "members": [{"member": "C (between the sites)", "note": "r²SCAN's are 1.82 Å apart. Its own record lists doubts.", "r²SCAN": 0.668, "PBEsol": 0.638, "RPBE": 0.575}, {"member": "Cl (in place of Mo)", "note": "r²SCAN's are 3.15 Å apart. Its own record lists doubts.", "r²SCAN": 0.052, "PBEsol": 0.015, "RPBE": 0.015}, {"member": "F (off-centre in a vacancy of Mo)", "note": "r²SCAN's are 2.65 Å apart. Its own record lists doubts.", "r²SCAN": 0.322, "PBEsol": 0.328, "RPBE": 0.31}, {"member": "H (between the sites)", "note": "r²SCAN's are 1.83 Å apart.", "r²SCAN": -0.19, "PBEsol": -0.142, "RPBE": -0.161}, {"member": "N (between the sites)", "note": "r²SCAN's are 1.76 Å apart. Its own record lists doubts.", "r²SCAN": 0.71, "PBEsol": 0.653, "RPBE": 0.603}, {"member": "O (between the sites)", "note": "r²SCAN's are 1.73 Å apart. Its own record lists doubts.", "r²SCAN": 0.871, "PBEsol": 0.822, "RPBE": 0.791}], "agreement": {"margin": 0.02, "all methods": {"on_each_member's_sign": {"agree": 5, "disagree": 0, "too_close_to_tell": 1}, "on_each_pair's_order": {"agree": 14, "disagree": 0, "too_close_to_tell": 1}}, "PBEsol against r²SCAN": {"on_each_member's_sign": {"agree": 5, "disagree": 0, "too_close_to_tell": 1}, "on_each_pair's_order": {"agree": 14, "disagree": 0, "too_close_to_tell": 1}, "mean_difference": -0.0198, "mean_absolute_difference_as_percent_of_the_mean_size": 8.1, "mean_absolute_difference_in_changes_between_members_as_percent_of_their_mean_size": 9.1}, "RPBE against r²SCAN": {"on_each_member's_sign": {"agree": 5, "disagree": 0, "too_close_to_tell": 1}, "on_each_pair's_order": {"agree": 15, "disagree": 0}, "mean_difference": -0.05, "mean_absolute_difference_as_percent_of_the_mean_size": 12.7, "mean_absolute_difference_in_changes_between_members_as_percent_of_their_mean_size": 12.7}}}]}